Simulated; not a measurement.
{"series": "The residual resistivity of TiN (rock salt) with O on sites of N", "what_changes": "their number", "about": "These values are gathered from the members' own records, and the series may have further members that aren't given here. A pair of members is compared in the methods that have both. The methods disagree on it if two put it in opposite orders, each by more than any stated margin, and it's otherwise too close to tell if one is within that margin. Signs are counted likewise. A percentage is null where the mean size is within the margin. Agreement between methods doesn't show that they're right.", "quantities": [{"quantity": "the residual resistivity, in µΩ·cm", "methods_and_checks": ["The Kubo–Greenwood formula on plane-wave DFT in VASP, with our own extrapolation from an added scattering rate η to none, in three random supercells of about 200 sites, with their atoms at rest after relaxations by a learned potential and then PBEsol. The cells' scatter leaves a value unsure by several per cent or more, in all the methods alike, so close members' order is unsure. We didn't calculate whether a crystal would hold so much disorder. We compared about 680 of our results with about 3 defects for each 100 sites, in PBEsol, with the dilute limit by another method and program, which they needn't match exactly. In hosts with ample carriers, about 530 defects with no spin gave a median of 0.99 times that limit, with four fifths between 0.78 and 1.22 times, and all between 0.3 and 2.5. Another 70 weak scatterers, whose limit is under 5 µΩ·cm, gave 0.8 to 2.3 times, and 34 that were run with spin 0.2 to 1.9. In semimetals and other hosts with few carriers, 46 gave 0.1 to 3.3 times. That leaves out the cases that we call unresolved and ten whose guests lay in another place, and no larger amount was compared. The functionals share these errors, so their spread is no bound on them. This method narrowly passed its lab check on crystals. r²SCAN (or PBEsol, for three with moments) was off by a factor of 1.32 on average, where our limit for passing is 1.35, against the measured residual resistivities of 21 crystals with 2 to 26% of vacancies or solutes. It gave 0.6 to 1.3 times the measured value, but 3.5 times for one nitride whose perfect crystal is unstable. It put in the right order all ten pairs that differ only in amount, and whose measured values differ by over 20%. None had interstitials or exchanged atoms, and none was of NiAl, TiN, Ru, Mo, Rh or Ir."], "members": [{"member": "2.9 for each 100 of all its sites, which is 6% of its N sites", "r²SCAN": 14.1, "PBEsol": 13.6, "LDA": 13.6}, {"member": "5.8 for each 100 of all its sites, which is 12% of its N sites", "r²SCAN": 24.2, "PBEsol": 23.0, "LDA": 23.0}, {"member": "12.0 for each 100 of all its sites, which is 24% of its N sites", "r²SCAN": 36.6, "PBEsol": 35.0, "LDA": 34.8}], "agreement": {"margin": 2.0, "all methods": {"on_each_member's_sign": {"agree": 3, "disagree": 0}, "on_each_pair's_order": {"agree": 3, "disagree": 0}}, "PBEsol against r²SCAN": {"on_each_member's_sign": {"agree": 3, "disagree": 0}, "on_each_pair's_order": {"agree": 3, "disagree": 0}, "mean_difference": -1.1, "mean_absolute_difference_as_percent_of_the_mean_size": 4.4, "mean_absolute_difference_in_changes_between_members_as_percent_of_their_mean_size": 4.9}, "LDA against r²SCAN": {"on_each_member's_sign": {"agree": 3, "disagree": 0}, "on_each_pair's_order": {"agree": 3, "disagree": 0}, "mean_difference": -1.17, "mean_absolute_difference_as_percent_of_the_mean_size": 4.7, "mean_absolute_difference_in_changes_between_members_as_percent_of_their_mean_size": 5.8}}}]}